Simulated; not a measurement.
{"formula": "AgAlSiO4", "space_group": "R3c", "property": "Bader charges", "method": {"name": "r²SCAN, with Bader's analysis of the density", "program": "our DFT code", "known_error": "In our tests on over 100 crystals, our DFT code's and VASP's mean charges of an element differed by 0.01 e in the median, and by about 0.3 e at most, in perchlorates, where our DFT code's match a calculation with all the electrons."}, "notes": ["A Bader charge is not an oxidation state: in a salt it's usually smaller, and in an alloy it also counts how the atoms share the space.", "Our own script averages the atoms' charges, and gives any maximum of the density on a bond between two like atoms of a non-metal or metalloid to those atoms.", "The remaining notes are on the crystal's structure and ground state.", "r²SCAN puts Cu's and Ag's filled d levels too high, so such a compound's gap is typically 0.8 to 1.5 eV too narrow, and can close."], "structure": {"cell": {"a": 12.929, "c": 15.785}, "sites": [["Ag", "18b", 0.0084, 0.5029, 0], ["Al", "18b", -0.0002, 0.2461, 0.0012], ["Si", "18b", 0.0008, 0.2505, 0.5011], ["O", "18b", 0.0345, 0.361, 0.5665], ["O", "18b", 0.0354, 0.3632, 0.073], ["O", "18b", 0.099, 0.2098, 0.5006], ["O", "18b", 0.1922, 0.3965, 0.1966]], "relaxed_in": "r²SCAN", "starting_structure": "a calculated one from the Materials Project"}, "values": {"mean_charges_e": {"Ag": 0.68, "Al": 2.59, "Si": 3.34, "O": -1.65}, "mean_basin_volumes_Å3": {"Ag": 24.2, "Al": 3.5, "Si": 2.8, "O": 17.8}}, "ground_state": {"method": "r²SCAN", "program": "our DFT code", "energy_above_hull_meV_per_atom": 68, "magnetic_order": "none"}, "notes_on_the_results": {"notes": ["The basins leave out 20% of the cell, where the density is under 0.001 electrons per bohr³."]}, "run_times": {"this_property": ["Our DFT code, r²SCAN single point with Bader charges (42 atoms, 54 k-points): 31 s on 16 vCPUs (Intel Xeon)."]}}